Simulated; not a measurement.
{"formula": "AgPdF4", "space_group": "I4/mcm", "property": "magnetic ground state among collinear orders", "method": {"name": "r²SCAN", "program": "dft", "known_error": "On oxides and halides that come out as metals without a U in our tests, it told rightly whether a magnet has a net moment or is an antiferromagnet in 25 of 44, and gave moments to 32 of 38 that have no magnetic order. Its competing phases and elements may have used any of our builds. Put on one zero, their energies agreed within 0.13 meV per atom in nine of ten, but about one magnetic run in fifty ended in another state."}, "notes": ["The moments are spins alone, and a site's is that within a sphere whose radius is about 0.4 of its atom's shortest bond.", "Without a U, r²SCAN can turn an insulating oxide or halide with moments into a metal.", "r²SCAN can give a metal moments that are too large, or that the real one lacks, and can choose the wrong order."], "caution": "Some of these results are doubtful; see the notes after them.", "values": {"magnetic_order": "ferromagnetic", "kind_of_order_is_decided_in_this_method": false, "net_moment_μB_per_formula_unit": 1.0, "magnetisation_T": 0.14, "site_moments_μB": {"Ag": 0.12, "Pd": 0.51, "F": 0.05}, "spin_polarisation_at_fermi_level_percent": -97, "whole_band_gap_of_the_insulating_spin_eV": 1.35, "list_of_orders": [{"order": "parallel spins", "energy_meV_per_magnetic_atom": 0}, {"order": "spins opposed in none of the Pd–Pd pairs at 3.82 Å and all at 5.52 Å", "energy_meV_per_magnetic_atom": 1.3}, {"order": "spins opposed in half of the Pd–Pd pairs at 3.82 Å and none at 5.52 Å", "energy_meV_per_magnetic_atom": 7.7}, {"order": "spins opposed in half of the Pd–Pd pairs at 3.82 Å and half at 5.52 Å", "energy_meV_per_magnetic_atom": 7.7}, {"order": "spins opposed in all of the Pd–Pd pairs at 3.82 Å and none at 5.52 Å", "energy_meV_per_magnetic_atom": 12.6}]}, "structure": {"cell": {"a": 5.407, "c": 11.031}, "sites": [["Ag", "4a", 0, 0, 0.25], ["Pd", "4d", 0, 0.5, 0], ["F", "16l", 0.1902, 0.6902, 0.1183]], "relaxed_in": "r²SCAN", "starting_structure": "a calculated one from the Open Quantum Materials Database"}, "ground_state": {"method": "r²SCAN", "program": "dft", "energy_above_hull_meV_per_atom": 55}, "notes_on_the_results": {"notes": ["By their coarse meshes of k-points, the list's energies can be several meV off.", "The polarisation is averaged over about 0.1 eV, and is negative since it favours the minority spin.", "Another structure of this formula, one from Alexandria in space group P2_1/c, lies 44 meV per atom below the crystal.", "The magnetic order is undecided, since the lowest states are too close to rank with confidence. One of them has opposed spins and no net moment, and the values are for another.", "This is the lowest state found from 12 collinear starts. The list's distances and energies, per Pd, are from rougher runs with fewer k-points, on the structure relaxed from parallel spins. With the full k-points, and relaxed only where that promised a gain, the best other state lies 1.4 meV per Pd higher. The list leaves out further states, from +8.2 up.", "It is a half-metal, with its gap in the majority spin."]}}